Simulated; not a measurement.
{"formula": "Sr2GeO4", "space_group": "Pna2_1", "property": "spin–orbit splittings at the band edges", "method": {"name": "r²SCAN with spin–orbit coupling", "program": "dft", "known_error": "In our tests on 11 semiconductors with no atom heavier than tellurium, r²SCAN's split-off energies were typically 5% under the measured ones (in Carrier and Wei, arXiv:cond-mat/0403409), while its gaps are usually too narrow, and its spin splittings have had only one test against measurement (Sakano et al., arXiv:1205.3005)."}, "notes": ["The bands, and so the gap, were made self-consistent with spin–orbit coupling, with no atom moved.", "The remaining notes are on the crystal's structure and ground state.", "The gap in r²SCAN is typically 20 to 30% too narrow, by our tests."], "structure": {"cell": {"a": 14.306, "b": 5.877, "c": 9.936}, "sites": [["Sr", "4a", 0.0442, 0.2237, 0], ["Sr", "4a", 0.1209, 0.203, 0.3672], ["Sr", "4a", 0.1286, 0.728, 0.7721], ["Sr", "4a", 0.2035, 0.7088, 0.142], ["Ge", "4a", 0.0207, 0.2723, 0.6536], ["Ge", "4a", 0.2355, 0.7188, 0.486], ["O", "4a", 0.005, 0.0458, 0.7651], ["O", "4a", 0.0301, 0.4782, 0.2221], ["O", "4a", 0.0433, 0.7865, 0.0051], ["O", "4a", 0.1232, 0.82, 0.5186], ["O", "4a", 0.1364, 0.3313, 0.6134], ["O", "4a", 0.2025, 0.1444, 0.135], ["O", "4a", 0.2038, 0.4652, 0.9305], ["O", "4a", 0.2478, 0.5074, 0.3624]], "relaxed_in": "r²SCAN", "starting_structure": "a calculated one from the Materials Project"}, "values": {"r²SCAN_gap_without_the_coupling_eV": 4.45, "r²SCAN_gap_with_the_coupling_eV": 4.45, "valence_top_at": "Γ", "conduction_bottom_at": "Γ", "valence_spin_splitting_meV": 0, "valence_spin_splitting_coefficient_α_eV_Å": "under 0.05", "conduction_spin_splitting_meV": 0, "conduction_spin_splitting_coefficient_α_eV_Å": "under 0.05"}, "ground_state": {"method": "r²SCAN", "program": "dft", "energy_above_hull_meV_per_atom": 0, "magnetic_order": "none"}, "notes_on_the_results": {"notes": ["Without the coupling, neither edge is a threefold level that lies clear of the other bands, so no split-off energy is given.", "Spins at the valence edge: the band's two branches lie within 1 meV of each other. Near Γ they have no splitting that is linear in k, or one with a coefficient under 0.05 eV Å. The fit gives about 0.012, which is too small to be resolved here.", "Spins at the conduction edge: the band's two branches lie within 1 meV of each other. Near Γ they have no splitting that is linear in k, or one with a coefficient under 0.05 eV Å."]}, "run_times": {"this_property": ["r²SCAN+SOC single point with band energies (56 atoms, 12 k-points, with a search for the band edges over many further k-points): 13 min on 16 vCPUs (Intel Xeon)."]}}